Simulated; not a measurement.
{"material": "amorphous SiO₂/largely crystalline HfO₂ with an oxide layer of Ti, at 10.9×10¹⁴ cations/cm²", "family": "thinner and thicker dipole layers between amorphous silica and largely crystalline hafnia", "design": {"dopant": "Ti", "codopant": null, "share": 50, "cations": 12}, "added_cations_1e14_per_cm2": {"Ti": 10.88}, "method": "Learned potentials made this structure. NEP89 quenched the two films, and PET-MAD relaxed them, and then, with every mass set to 25 u, melted the middle of the stack at 5000 K, held it at 3200 K for 4.5 ps, cooled it to 1400 K in 9 ps and then to 100 K, and relaxed it. r²SCAN at 500 eV (PAW, Γ point, dipole correction) then relaxed it for up to 12 steps, towards 0.12 eV/Å. Atoms tagged 0 stayed where the potentials put them, and those tagged 2 moved as one body. The undoped stacks' and crystalline oxides' values were calculated beforehand in the DFT code, with the same PAW files. A threshold shift is the vacuum step of a blank, which is the same stack with a layer of HfO₂, less this stack's. The blank's layer has as many cations as this one. What HSE06 adds to the blank is taken from a blank with eight. No cell was tested for whether bonds still join the silica to the hafnia.", "check_against_measurements": "At this dose the method failed its check. With La, Al and Y, mean shifts from the blank were 0.37 V off, where predicting no shift gives 0.29, though the three came out in the measured order. From the stack with no layer, which wasn't the check's zero, they were 0.20 V off. The measured values were interpolated or scaled from other doses, and the other elements and quantities are unchecked at this one. Measured with Ti alone, in other stacks: about +0.25 V for 1 nm of its oxide (Maeng et al., Applied Physics Letters 96, 082905, 2010).", "limits": "There is no silicon channel, gate metal or fixed charge, and the layer was put at the interface by hand. The potentials have no explicit long-range electrostatics. PET-MAD's energies favour large dipoles more than r²SCAN's do, so it probably exaggerates differences between layers. The slab's free faces can set its gap. The melt's height is fixed by an assumed volume for each oxide, which the added thickness mostly repeats.", "note": "This is one small glass. Its step scatters from glass to glass by 0.6 to 1.2 V, depending on the layer, so only the mean of many is a prediction. A state's shares are as the DFT code divides it among the atoms, and another division would give other shares.", "zero_of_the_shifts": "The blank only adds HfO₂ to HfO₂, which should shift nothing, yet its vacuum step lies 0.41 ± 0.05 V from that of the stack with no layer, for an unknown cause. So the zero of these shifts is unsure by about that much, and those from the blank were mostly more negative than the measured ones. This layer's mean shift is negative from the blank and positive from the stack with no layer, so the calculation doesn't show which way it moves a threshold.", "threshold_shift_of_all_cells_V": {"mean": -0.198, "standard_error": 0.073, "cells": 126, "mean_from_the_stack_with_no_layer": 0.211}, "r2SCAN": {"vacuum_step_hafnia_less_silica_eV": -0.535, "slab_gap_eV": 3.065, "highest_filled_state_shares": {"O": 0.93, "Si": 0.0, "Hf": 0.02, "Ti": 0.04}, "lowest_empty_state_shares": {"O": 0.47, "Si": 0.52, "Hf": 0.0, "Ti": 0.01}, "threshold_shift_V": -1.192, "largest_force_left_eV_per_angstrom": 0.087, "dopants": {"Ti": {"effective_coordination_number": 4.5, "oxygen_bond_angstrom": 1.874, "share_of_its_oxygens_on_Si": 0.29, "share_of_its_oxygens_on_Hf": 0.47}}, "Si_O_Si_bridges": 42, "oxygens_on_one_Si": 11, "O_O_bonds": 0}, "structure_from_the_learned_potentials": {"cell_angstrom": [10.5, 10.5, 30.0], "elements": "O O O Si O Si Si Si Si O O O Si O O Si O O Si O Si O O Si O Si O Si O Si O O O O O Si O O Si O Si O O O O O O Si O O O O O O O Si O Si Si Si Si O Si O O O O O Si O O O O Hf O Hf Hf O O O O O O O O O Hf Hf O O O Hf O Hf O O O O Hf O Hf O O O Hf O Hf Hf O O O O Hf Hf Hf O Hf Hf O Hf O O O Hf Hf Hf O O O Hf O Hf O O O O O O O O Hf O O O Ti O O O O O O O Ti O O O Ti Ti Ti Ti O O Ti O O O Ti O Ti O Ti O O O Ti O O O O Ti", "tags": "101001111001011111000011000010001111110101010010000100011110101101010100221221221222211121211122222122112111212212211112111122121221112121111222111111111111111111111111111111111111", "positions_angstrom": [[2.521, 5.043, 10.563], [8.64, 5.703, 7.589], [2.719, 9.911, 8.86], [5.654, 4.928, 6.78], [6.681, 10.021, 8.889], [5.995, 1.032, 9.242], [9.57, 4.238, 11.038], [4.903, 7.778, 11.622], [1.503, 4.739, 9.341], [6.353, 4.644, 8.226], [8.553, 8.902, 7.471], [8.958, 2.854, 11.638], [1.719, 0.686, 8.57], [8.132, 9.71, 12.528], [8.106, 7.055, 12.427], [9.556, 9.84, 13.331], [4.662, 0.851, 10.118], [0.136, 10.209, 12.179], [2.967, 1.622, 6.001], [2.766, 3.223, 5.69], [8.082, 9.222, 8.968], [2.188, 3.916, 8.059], [6.258, 8.536, 11.116], [1.205, 10.051, 11.032], [8.873, 7.211, 5.442], [7.969, 4.474, 8.436], [9.904, 9.843, 5.43], [2.728, 4.519, 6.644], [6.556, 3.961, 11.624], [0.227, 0.651, 5.971], [0.451, 7.987, 6.812], [4.494, 1.259, 5.508], [4.657, 0.61, 12.787], [8.676, 8.574, 10.24], [8.445, 4.721, 9.933], [2.658, 8.41, 9.415], [0.972, 0.834, 9.996], [4.473, 8.47, 13.024], [8.563, 2.838, 6.048], [2.703, 10.219, 11.59], [8.208, 5.837, 6.019], [7.046, 1.803, 10.203], [2.876, 1.287, 7.595], [2.955, 2.305, 11.505], [8.455, 3.114, 7.662], [5.592, 3.574, 5.914], [4.314, 4.21, 12.872], [9.53, 8.482, 6.258], [0.432, 0.506, 7.587], [6.58, 5.996, 5.971], [1.726, 0.815, 5.309], [1.244, 8.561, 10.297], [4.114, 5.325, 6.905], [0.811, 6.047, 8.598], [7.326, 1.817, 5.633], [7.751, 8.402, 11.699], [5.903, 10.116, 14.738], [3.767, 0.93, 11.491], [4.547, 9.872, 13.844], [1.43, 6.865, 7.346], [7.359, 2.553, 11.668], [1.761, 5.754, 6.195], [5.75, 4.901, 12.668], [0.344, 3.866, 10.077], [8.563, 4.352, 5.363], [5.347, 6.276, 11.91], [5.712, 1.647, 7.747], [3.849, 7.913, 10.394], [5.797, 2.002, 6.176], [9.934, 5.261, 12.234], [2.737, 7.598, 7.976], [9.898, 2.016, 5.667], [8.185, 3.0, 22.878], [9.659, 9.999, 24.262], [4.29, 8.091, 20.685], [9.66, 2.999, 24.262], [1.821, 8.249, 23.159], [6.858, 6.592, 19.21], [0.454, 4.747, 24.63], [2.934, 6.499, 22.874], [10.434, 8.107, 17.02], [5.655, 6.501, 22.68], [8.513, 1.25, 24.691], [3.262, 4.749, 24.688], [8.183, 6.502, 22.878], [3.15, 6.084, 15.498], [5.456, 2.947, 20.491], [2.762, 8.335, 19.316], [0.454, 8.25, 24.633], [8.544, 6.068, 15.103], [5.654, 9.999, 22.681], [5.466, 9.976, 20.524], [4.425, 2.545, 18.74], [0.161, 6.516, 20.607], [0.408, 2.998, 22.674], [5.702, 1.249, 24.637], [2.936, 2.999, 22.874], [8.514, 8.251, 24.691], [4.408, 2.998, 24.264], [6.821, 1.12, 20.816], [7.072, 1.25, 23.166], [3.261, 1.25, 24.688], [0.998, 5.128, 17.318], [2.73, 8.533, 17.157], [7.073, 4.75, 23.164], [9.449, 8.238, 20.895], [5.344, 6.364, 20.506], [0.15, 10.004, 20.58], [0.405, 9.998, 22.675], [6.717, 4.74, 21.031], [0.406, 6.5, 22.676], [8.515, 4.752, 24.69], [9.92, 6.199, 16.784], [7.07, 8.251, 23.168], [1.824, 4.748, 23.159], [1.549, 1.211, 21.021], [2.536, 4.804, 18.815], [2.9, 1.201, 19.335], [9.497, 4.838, 20.836], [4.405, 9.999, 24.265], [1.531, 8.358, 21.025], [3.136, 3.942, 16.905], [1.522, 4.76, 20.947], [8.109, 4.8, 19.338], [1.822, 1.25, 23.158], [9.659, 6.5, 24.262], [9.313, 6.642, 18.961], [5.703, 4.749, 24.635], [9.099, 1.178, 17.305], [4.406, 6.498, 24.265], [5.658, 2.998, 22.68], [8.247, 1.484, 19.13], [1.614, 6.61, 19.225], [3.126, 1.116, 17.128], [3.261, 8.249, 24.686], [6.856, 8.34, 21.055], [0.454, 1.25, 24.63], [4.277, 1.255, 20.874], [5.394, 8.159, 16.437], [9.416, 3.147, 19.055], [0.275, 3.049, 20.562], [2.933, 10.0, 22.875], [8.182, 10.0, 22.878], [5.702, 8.249, 24.64], [8.032, 8.155, 19.608], [4.047, 9.982, 19.086], [0.603, 0.164, 16.175], [9.367, 0.564, 14.349], [9.938, 8.344, 13.863], [5.836, 4.177, 16.726], [1.854, 4.124, 13.688], [9.197, 9.752, 18.992], [6.404, 9.679, 16.855], [8.086, 9.222, 16.464], [0.472, 5.997, 14.954], [7.95, 2.784, 15.353], [6.454, 1.497, 14.785], [1.757, 4.741, 15.43], [3.925, 7.168, 16.684], [9.718, 9.716, 17.14], [0.415, 3.099, 15.638], [9.556, 1.247, 20.657], [7.295, 4.514, 15.699], [6.693, 9.523, 18.824], [1.473, 10.048, 19.007], [3.98, 6.555, 18.449], [9.514, 6.532, 13.623], [1.736, 2.947, 19.132], [9.729, 1.861, 15.67], [4.953, 2.335, 15.039], [2.361, 10.228, 16.342], [6.947, 3.065, 19.12], [3.214, 9.978, 14.76], [6.973, 1.782, 13.013], [4.555, 2.834, 16.856], [6.299, 1.007, 16.816], [4.226, 4.69, 20.242], [8.348, 4.934, 17.272], [6.477, 4.969, 14.09], [2.748, 3.998, 12.14]]}, "structure_after_r2SCAN": {"cell_angstrom": [10.5, 10.5, 30.0], "elements": "O O O Si O Si Si Si Si O O O Si O O Si O O Si O Si O O Si O Si O Si O Si O O O O O Si O O Si O Si O O O O O O Si O O O O O O O Si O Si Si Si Si O Si O O O O O Si O O O O Hf O Hf Hf O O O O O O O O O Hf Hf O O O Hf O Hf O O O O Hf O Hf O O O Hf O Hf Hf O O O O Hf Hf Hf O Hf Hf O Hf O O O Hf Hf Hf O O O Hf O Hf O O O O O O O O Hf O O O Ti O O O O O O O Ti O O O Ti Ti Ti Ti O O Ti O O O Ti O Ti O Ti O O O Ti O O O O Ti", "tags": "101001111001011111000011000010001111110101010010000100011110101101010100221221221222211121211122222122112111212212211112111122121221112121111222111111111111111111111111111111111111", "positions_angstrom": [[2.52, 5.04, 10.519], [8.64, 5.703, 7.589], [2.704, 9.902, 8.841], [5.654, 4.928, 6.78], [6.681, 10.021, 8.889], [6.009, 1.006, 9.213], [9.598, 4.206, 10.965], [5.016, 7.635, 11.441], [1.494, 4.73, 9.318], [6.353, 4.644, 8.226], [8.553, 8.902, 7.471], [8.953, 2.873, 11.615], [1.719, 0.686, 8.57], [8.089, 9.584, 12.38], [8.134, 6.915, 12.263], [9.47, 9.762, 13.242], [4.66, 0.813, 10.042], [0.106, 10.28, 12.194], [2.967, 1.622, 6.001], [2.766, 3.223, 5.69], [8.082, 9.222, 8.968], [2.188, 3.916, 8.059], [6.369, 8.306, 10.82], [1.217, 10.084, 11.07], [8.873, 7.211, 5.442], [7.969, 4.474, 8.436], [9.904, 9.843, 5.43], [2.728, 4.519, 6.644], [6.354, 3.697, 11.439], [0.227, 0.651, 5.971], [0.451, 7.987, 6.812], [4.494, 1.259, 5.508], [4.882, 0.47, 12.617], [8.794, 8.533, 10.156], [8.42, 4.713, 9.937], [2.646, 8.412, 9.414], [1.01, 0.854, 10.012], [4.796, 8.333, 12.883], [8.563, 2.838, 6.048], [2.714, 10.24, 11.638], [8.208, 5.837, 6.019], [7.146, 1.678, 10.145], [2.876, 1.287, 7.595], [3.12, 2.289, 11.504], [8.455, 3.114, 7.662], [5.592, 3.574, 5.914], [4.299, 4.273, 12.998], [9.53, 8.482, 6.258], [0.432, 0.506, 7.587], [6.58, 5.996, 5.971], [1.726, 0.815, 5.309], [1.261, 8.59, 10.337], [4.114, 5.325, 6.905], [0.811, 6.047, 8.598], [7.326, 1.817, 5.633], [7.813, 8.257, 11.534], [6.156, 9.95, 14.626], [3.852, 0.876, 11.459], [4.827, 9.748, 13.681], [1.43, 6.865, 7.346], [7.383, 2.455, 11.586], [1.761, 5.754, 6.195], [5.745, 4.764, 12.497], [0.328, 3.808, 9.967], [8.563, 4.352, 5.363], [5.378, 6.097, 11.646], [5.712, 1.647, 7.747], [3.858, 7.899, 10.348], [5.797, 2.002, 6.176], [10.058, 5.248, 12.086], [2.737, 7.598, 7.976], [9.898, 2.016, 5.667], [8.151, 2.834, 22.488], [9.625, 9.834, 23.873], [4.259, 7.94, 20.318], [9.627, 2.834, 23.873], [1.788, 8.083, 22.77], [6.871, 6.414, 18.853], [0.421, 4.582, 24.24], [2.901, 6.333, 22.485], [10.813, 7.984, 16.888], [5.622, 6.335, 22.291], [8.48, 1.085, 24.301], [3.228, 4.584, 24.299], [8.149, 6.337, 22.489], [3.175, 5.987, 15.182], [5.462, 2.786, 20.12], [2.762, 8.183, 18.938], [0.42, 8.084, 24.243], [8.551, 6.024, 14.899], [5.621, 9.834, 22.292], [5.44, 9.809, 20.15], [4.391, 2.47, 18.373], [0.16, 6.372, 20.241], [0.374, 2.833, 22.285], [5.669, 1.083, 24.248], [2.903, 2.834, 22.484], [8.48, 8.086, 24.302], [4.375, 2.832, 23.875], [6.797, 0.944, 20.359], [7.038, 1.085, 22.777], [3.227, 1.084, 24.298], [0.95, 5.002, 17.011], [2.944, 8.382, 16.816], [7.04, 4.585, 22.775], [9.42, 8.079, 20.573], [5.339, 6.229, 20.125], [0.105, 9.863, 20.19], [0.372, 9.832, 22.286], [6.699, 4.563, 20.652], [0.372, 6.334, 22.286], [8.481, 4.586, 24.3], [9.94, 6.19, 16.536], [7.036, 8.085, 22.778], [1.79, 4.582, 22.77], [1.512, 1.032, 20.624], [2.546, 4.648, 18.577], [2.865, 1.069, 18.959], [9.497, 4.684, 20.466], [4.372, 9.833, 23.876], [1.499, 8.224, 20.622], [3.122, 3.881, 16.574], [1.509, 4.591, 20.56], [8.091, 4.628, 19.006], [1.789, 1.084, 22.769], [9.625, 6.334, 23.872], [9.332, 6.53, 18.621], [5.669, 4.583, 24.245], [9.639, 1.002, 17.166], [4.372, 6.332, 23.875], [5.624, 2.833, 22.291], [8.198, 1.314, 18.628], [1.647, 6.447, 18.892], [3.133, 1.007, 16.787], [3.227, 8.084, 24.297], [6.809, 8.15, 20.692], [0.42, 1.085, 24.24], [4.252, 1.132, 20.489], [5.604, 7.833, 16.07], [9.355, 3.002, 18.666], [0.207, 2.86, 20.162], [2.9, 9.834, 22.485], [8.149, 9.835, 22.488], [5.668, 8.084, 24.25], [8.036, 7.974, 19.266], [4.006, 9.853, 18.752], [0.725, -0.076, 15.645], [9.081, 0.372, 14.351], [9.937, 8.288, 13.722], [5.826, 4.273, 16.408], [1.748, 4.054, 13.448], [9.148, 9.565, 18.646], [6.69, 9.286, 16.541], [8.355, 8.664, 16.307], [0.495, 5.968, 14.722], [8.196, 2.705, 15.293], [6.903, 1.3, 14.737], [1.766, 4.678, 15.223], [4.068, 6.961, 16.376], [9.944, 9.504, 16.864], [0.655, 2.916, 15.404], [9.51, 1.087, 20.23], [7.388, 4.427, 15.458], [6.631, 9.195, 18.464], [1.42, 9.905, 18.559], [4.032, 6.38, 18.153], [9.567, 6.467, 13.456], [1.695, 2.798, 18.758], [9.976, 1.695, 15.513], [5.329, 2.042, 15.062], [2.484, 10.064, 16.018], [6.906, 2.922, 18.692], [3.462, 9.841, 14.526], [7.118, 1.668, 12.948], [4.595, 2.882, 16.565], [7.032, 0.64, 16.731], [4.211, 4.532, 19.935], [8.403, 4.852, 16.985], [6.706, 4.793, 13.768], [2.812, 3.988, 12.069]]}, "run_times": ["melt and quench of 2 cells with the learned potential PET-MAD, 64 runs (180 atoms): 2,387 to 5,662 s each on 4 vCPUs (AMD EPYC, Intel Xeon).", "r²SCAN relaxation, 128 runs (180 atoms): 97 to 650 s each on 16 vCPUs (AMD EPYC, Intel Xeon).", "HSE06 single point, 4 runs (180 atoms): 464 to 600 s each on 16 vCPUs (AMD EPYC)."]}